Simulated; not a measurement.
{"formula": "AlOCl", "space_group": "Pmmn", "property": "the cohesive energy, and the share of it that comes from correlation", "method": {"name": "AFQMC on cohesion, starting from the crystal as relaxed in r²SCAN+rVV10", "program": "Our DFT code; VASP 6.6.1", "as_run": ["Our DFT code calculated the energy by auxiliary-field quantum Monte Carlo (AFQMC) for the structure that r²SCAN+rVV10 relaxed, in a supercell of 12 atoms at one k-point, with a basis made from PBEsol's orbitals. VASP carried it to the infinite crystal by the random-phase approximation (RPA) on Hartree–Fock orbitals."], "by_quantity": ["cohesive energy: AFQMC"], "in_general": "Auxiliary-field quantum Monte Carlo (AFQMC), without a constraint, in a supercell of up to 168 electrons, carried to the infinite crystal by Hartree–Fock and the random-phase approximation (RPA). It leaves out vibrations and spin–orbit coupling. Our DFT code does the random walk, with harder atomic datasets than a ground state's, at their own cutoff. VASP gives Hartree–Fock and the RPA. Our own scripts choose the supercells, extrapolate in the basis and the k-mesh, and add the parts.", "caveats": ["The error is judged from tests against measurements, the walk's noise and the supercell's shape."]}, "notes": ["Our DFT code calculated the energy by auxiliary-field quantum Monte Carlo (AFQMC) for the structure that r²SCAN+rVV10 relaxed, in a supercell of 12 atoms at one k-point, with a basis made from PBEsol's orbitals. VASP carried it to the infinite crystal by the random-phase approximation (RPA) on Hartree–Fock orbitals.", "The error is judged from tests against measurements, the walk's noise and the supercell's shape. Much of it cancels between two forms of one formula, whose corrections have differed by about 0.02 eV per atom in our runs. The walk had 208 orbitals, and was carried to a complete basis by walking with more for each electron in a cell of 6 atoms."], "caution": "Some of these results are doubtful; see the notes after them.", "structure": {"origin_choice": 2, "cell": {"a": 3.142, "b": 3.612, "c": 7.787}, "sites": [["Al", "2a", 0.25, 0.25, 0.1056], ["O", "2b", 0.25, 0.75, 0.0496], ["Cl", "2b", 0.25, 0.75, 0.6797]], "relaxed_in": "r²SCAN+rVV10", "starting_structure": "a calculated one from the Materials Project"}, "values": {"cohesive_energy_by_AFQMC_in_eV_per_atom": 5.24, "correction_by_AFQMC_to_the_cohesive_energy_in_eV_per_atom": -0.09, "share_of_the_cohesive_energy_that_comes_from_correlation_in_%": 30}, "notes_on_the_results": {"notes": ["Cohesive energy by AFQMC: 5.24 ± 0.06 eV per atom, from free atoms that are calculated in the same way, without zero-point motion.", "r²SCAN+rVV10 itself gives 5.33 eV per atom, so the correction by AFQMC is −0.09 ± 0.06.", "That correction is under twice its error, so it doesn't quite settle whether the two methods disagree.", "On the same structure, Hartree–Fock gives 3.67 eV per atom, and with the RPA's correlation on its orbitals it gives 4.95. The walk adds 0.29 to that, since the RPA overstates the free atoms' correlation more than the crystal's. So correlation gives 30 ± 1% of the cohesive energy."], "on_the_method": {"uncertainty_of_the_calculation": {"cohesive energy": "0.06 eV per atom"}}}, "run_times": {"this_calculation": ["Our DFT code, PBEsol ground state (6 atoms, 32 k-points): 3 s on 4 vCPUs (Intel Xeon).", "Our DFT code, free-projection AFQMC energy with its PBEsol orbitals, 2 runs (1 k-point): 4.7 min (12 atoms, 64 correlated electrons, 208 orbitals, statistical error of 0.5 meV per atom) and 16 min (6 atoms, 32 correlated electrons, 368 orbitals, statistical error of 1.1 meV per atom) on 32 vCPUs (AMD EPYC).", "Our DFT code, free-projection AFQMC energy with its PBEsol orbitals, 2 runs (6 atoms, 1 k-point, 32 correlated electrons): 65 s (104 orbitals, statistical error of 0.7 meV per atom) and 7.4 min (192 orbitals, statistical error of 0.9 meV per atom) on 16 vCPUs (AMD EPYC)."]}}